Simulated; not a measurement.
{"formula": "Y2Sc5Ni2", "space_group": "Cmce", "property": "orbital make-up of the electronic states", "method": {"name": "r²SCAN, with Löwdin's projections of the states", "program": "our DFT code", "known_error": "In our tests on 61 crystals, our DFT code and VASP agreed within 0.05 eV on a centre and 1 point on a share nine times in ten, but another choice of orbitals often changes a share by 10 to 60% of itself, and typically moves a centre by 0.1 eV, or by 0.3 for an early metal's d and 0.7 for a metal's p."}, "notes": ["Our DFT code projects the states on free atoms' orbitals, made orthogonal by Löwdin's method, and our own script averages over energy, so counts and shares are approximate.", "A shell's centre is the mean energy of the middle 80% of its filled states, over all its element's atoms, and its marks are the means around their 10% and 90% points. Its count includes its share of the bonds, so a formally empty shell has one too.", "Energies are from the Fermi level, and states are counted down to −12 eV, or −17 for Y 4d and Sc 3d. A shell may have gaps between its marks, so its centre is a mean and needn't be a level. Weight in a distant band can pull a mark far out, and the centre too.", "Densities of states are of both spins, and are converged to about 5%, except beside narrow peaks and in dips. Those at the Fermi level are averaged over about 0.1 eV, so beside a steep edge they take in its tail.", "The rest of the states lies in shells that aren't named, such as most elements' outer s, or in no orbital, as between the atoms. Most metals' empty p shells aren't projected on, so their neighbours' counts and shares take in part of that weight.", "The d shells of Y and Sc are wide enough to take in part of the neighbours' states, so their weight in the filled states and at the Fermi level can be too high."], "caution": "The crystal's structure or ground state is in some doubt; see the notes after the results.", "structure": {"cell": {"a": 19.467, "b": 6.526, "c": 6.505}, "sites": [["Y", "8d", 0.228, 0, 0], ["Sc", "4a", 0, 0, 0], ["Sc", "16g", 0.1049, 0.1743, 0.3274], ["Ni", "8f", 0, 0.125, 0.6249]], "relaxed_in": "r²SCAN", "starting_structure": "a calculated one from the Alexandria database"}, "values": {"filled_shells": {"Y 4d": {"electrons_per_atom": 2.2, "centre_eV": -0.87, "lower_mark_eV": -2.0, "upper_mark_eV": -0.2}, "Sc 3d": {"electrons_per_atom": 1.8, "centre_eV": -1.34, "lower_mark_eV": -3.1, "upper_mark_eV": -0.2}, "Ni 3d": {"electrons_per_atom": 8.9, "centre_eV": -2.26, "lower_mark_eV": -3.0, "upper_mark_eV": -1.3}}, "states_at_the_fermi_level_per_eV_per_atom": 0.96, "mean_states_per_eV_per_atom_in_ranges_from_the_fermi_level": {"−1.5 to 0 eV": 1.0, "−0.3 to 0 eV": 1.07, "0 to 0.3 eV": 1.08, "0 to 1.5 eV": 1.35}, "shares_at_the_fermi_level_percent": {"Sc 3d": 52, "Y 4d": 23, "Ni 3d": 8, "the rest": 17}, "states_at_the_fermi_level_per_eV_per_atom_of_its_element": {"Y 4d": 0.99, "Sc 3d": 0.9, "Ni 3d": 0.34}}, "ground_state": {"method": "r²SCAN", "program": "our DFT code", "energy_above_hull_meV_per_atom": 75, "magnetic_order": "ferromagnetic", "kind_of_order_is_decided_in_this_method": false}, "notes_on_the_results": {"notes": ["Within 1.5 eV of the Fermi level the density of states, per eV and atom and averaged over about 0.1 eV, is highest (1.92) at +1.00 eV. Within 1.5 eV of the Fermi level it is lowest (0.77) at −1.35 eV.", "The remaining notes are on the crystal's structure and ground state.", "The magnetic order is undecided, since the lowest states are too close to rank with confidence. DFT often gives a metal weak moments that the real one lacks, so this one's may not be real."]}, "run_times": {"this_property": ["Our DFT code, r²SCAN single point with density of states (18 atoms, 6×6×6 k-mesh, 1,210-point k-mesh for the density of states, spin-polarised): 9.0 min on 16 vCPUs (Intel Xeon)."]}}